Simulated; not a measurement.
{"formula": "MgInF5", "space_group": "C2/c", "property": "band gap's change with temperature", "method": {"name": "the non-adiabatic theory of Allen, Heine and Cardona, with r²SCAN's electrons and harmonic phonons from displaced atoms in a supercell, and a learned potential's thermal expansion", "program": "VASP 6.6.1, with our DFT code for the Born charges, the electronic permittivity and the expansion's effect on the gap; UPET 0.3.1 for the learned potentials; phonopy 4.13.0 to test the phonons; and our own scripts for the force constants, the longest polar waves, Fröhlich's estimate and the expansion", "known_error": "In our tests on tetrahedral group IV, III–V and II–VI semiconductors, 12 slopes near 300 K were typically 12% off measurement, mostly too gentle, and 15 zero-point shifts 40% off (most against the values in Miglio et al., arXiv:2011.12765), mostly too large in size, but other crystals may err far more: in LiH the method missed nearly all of the gap's measured fall from 0 to 300 K."}, "notes": ["Each shift, and each change of the cell, is from the static crystal, whose atoms are at rest. A band edge's shift is positive upward in energy. The edges' wave vectors are the ground state's, and a real or warm crystal may order its valleys otherwise. Excitons, spin–orbit coupling and the phonons' anharmonicity are left out.", "The thermal expansion is by the quasi-harmonic approximation to first order, in the learned potential PET-OMAD, on a structure that the potential relaxed and DFT didn't. Its strains are put on the cell that is given, and DFT gives their effect on the gap.", "Such potentials' expansions are typically 10 to 20% off measurement, and sometimes far more, and they often err on which axis expands more.", "The phonons were calculated in one supercell, of 56 atoms and with one wave vector for its electrons, and interpolated to a mesh of 14×14×10, with a correction for longer polar waves.", "A broadening of the levels by 20 meV leaves the polar phonons' part of the slope unsure by about 20%, and usually too steep.", "Fröhlich's binding, αħω, is what the field of the polar phonons alone would give a carrier at its band edge, and is only for comparison. Its mass is the square of the mean of √m over directions and over the edge's bands, a polar phonon's energy from the edge.", "The gap at 300 K is the ground state's gap plus the shift, so it has that gap's error.", "The remaining notes are on the crystal's structure and ground state.", "The gap of a halide in r²SCAN is typically 25 to 35% too narrow, by our tests."], "caution": "Some of these results are doubtful; see the notes after them.", "structure": {"cell": {"a": 8.659, "b": 6.379, "c": 7.274, "beta": 114.39}, "sites": [["Mg", "4a", 0, 0, 0], ["In", "4e", 0, 0.4472, 0.25], ["F", "4e", 0, 0.1085, 0.25], ["F", "8f", 0.0168, 0.3102, 0.9618], ["F", "8f", 0.2452, 0.0404, 0.6316]], "relaxed_in": "r²SCAN", "starting_structure": "a calculated one from the Alexandria database"}, "values": {"slope_at_300_K_meV_per_K": -2.07, "zero_point_shift_meV": -890, "shift_at_300_K_meV": -1246, "change_from_0_to_300_K_meV": -356, "band_gap_at_300_K_in_r²SCAN_eV": 4.35, "by_vibrations_at_a_fixed_lattice": {"slope_at_300_K_meV_per_K": -1.99, "zero_point_shift_meV": -838, "shift_at_300_K_meV": -1193}, "by_thermal_expansion": {"slope_at_300_K_meV_per_K": -0.08, "zero_point_shift_meV": -52, "shift_at_300_K_meV": -53}, "valence_edge_at_a_fixed_lattice": {"at": "Γ", "slope_at_300_K_meV_per_K": 1.3, "zero_point_shift_meV": 570, "shift_at_300_K_meV": 800}, "conduction_edge_at_a_fixed_lattice": {"at": "Γ", "slope_at_300_K_meV_per_K": -0.68, "zero_point_shift_meV": -268, "shift_at_300_K_meV": -393}, "frohlich_coupling": {"hole": 12, "electron": 4.3}, "frohlich_binding_meV": {"hole": 589, "electron": 207}, "frohlich_mass_m_e": {"hole": 4.6, "electron": 0.58}, "mean_electronic_permittivity": 2.1, "mean_static_permittivity": 7.0, "mean_polar_phonon_meV": 48, "mean_phonon_meV": 36, "rms_displacement_along_one_axis_pm": {"F": {"0 K": 6.6, "300 K": 11.9}, "Mg": {"0 K": 4.9, "300 K": 7.8}, "In": {"0 K": 3.4, "300 K": 7.4}}, "volume_change_in_a_learned_potential_percent": {"0 K": 0.92, "300 K": 1.23}, "axes_change_at_300_K_in_a_learned_potential_percent": {"a": 0.04, "b": 0.91, "c": 0.82}}, "ground_state": {"method": "r²SCAN", "program": "our DFT code", "energy_above_hull_meV_per_atom": 21, "band_gap_eV": 5.6, "magnetic_order": "none"}, "notes_on_the_results": {"notes": ["Relaxed again for the vibrations, in the same cell, the atoms move by up to 0.01 Å.", "A second learned potential, PET-MAD, gives its own expansion, likewise of a structure that it relaxed, which moves the gap by −53 meV at 0 K and −69 meV at 300 K, with a slope of −0.121 meV/K.", "Halving that mesh moves the shifts at 0 and 300 K by 39 and 21 meV, and the slope by 0.10 meV/K.", "Another valley lies close to the valence edge, and may shift differently.", "A hole couples so strongly that it may well trap itself, which this theory leaves out.", "In VASP's runs for the vibrations, the gap between the wave vectors of the ground state's edges is 5.54 eV before any shift."]}, "run_times": {"this_property": ["Our DFT code, r²SCAN single point (14 atoms, 60 k-points): 5 s on 4 vCPUs (AMD EPYC).", "Our DFT code, r²SCAN single point, 7 runs (14 atoms, 245 k-points): 5 to 12 s each on 16 vCPUs, summing to 53 s.", "Our DFT code, r²SCAN DFPT permittivity and Born charges with their ground state (14 atoms, 60 k-points, further k-points of its own for the field's response): 13 s on 16 vCPUs (AMD EPYC).", "The learned potential PET-OMAD, relaxation, and quasi-harmonic phonons in supercells (14-atom unit cell): 3.4 min on 4 vCPUs (AMD EPYC).", "Our DFT code, r²SCAN single point with band energies, 10 runs (14 atoms): from 9 s (60 k-points, bands at 42 k-points) to 11 s (60 k-points, bands at 25 k-points) on 4 vCPUs (AMD EPYC), summing to 1.7 min.", "The learned potential PET-MAD, relaxation, and quasi-harmonic phonons in supercells (14-atom unit cell): 6.3 min on 4 vCPUs (AMD EPYC)."]}}